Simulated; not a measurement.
{"formula": "Sr2YF8", "space_group": "P-1", "property": "relaxed structure and formation energy", "method": {"name": "r²SCAN", "program": "dft", "known_error": "On oxides and halides in our tests, it missed measured formation enthalpies by 0.07 eV per atom and volumes by 1% on average. Its competing phases and elements may have used any of our builds. Put on one zero, their energies agreed within 0.13 meV per atom in nine of ten, but about one magnetic run in fifty ended in another state."}, "notes": ["A learned potential took the relaxation's first steps, and DFT finished it. No distortion of lower symmetry was looked for, except any that an order of spins or orbitals brings, so the crystal may be unstable against one.", "The hull is built from a list of measured and predicted phases of these elements, in the same method. Most of those were relaxed by a learned potential and then loosely by DFT, which in a few left the potential's cell as it was.", "In our tests the cohesive energies of 22 transition metals missed by 0.4 eV per atom on average, and a compound carries its elements' errors in proportion.", "A label such as Sr1 counts that element's sites, in the structure's order.", "The formation energy is relative to fcc Sr (ferromagnetic in r²SCAN, unlike the real metal; the moments lower that metal by about 8 meV per Sr atom), hcp Y (ferromagnetic in r²SCAN, unlike the real metal; the moments lower that metal by about 40 meV per Y atom) and F₂ molecules.", "Our list of phases has no other structure of this formula, so none was compared.", "Its gap is called direct or indirect in the zone of the magnetic cell, which is twice as large as the crystal's primitive cell and folds its bands.", "Where the moments lie on non-metals, the gap in r²SCAN can be far narrower than a hybrid functional's.", "r²SCAN can choose the wrong magnetic order, or give one to a crystal that really has none."], "caution": "Some of these results are doubtful; see the notes after them.", "structure": {"cell": {"a": 6.807, "b": 6.942, "c": 7.457, "alpha": 64.7, "beta": 82.29, "gamma": 71.5}, "sites": [["Sr", "2i", 0.0058, 0.6349, 0.6804], ["Sr", "2i", 0.4777, 0.7851, 0.3529], ["Y", "1a", 0, 0, 0], ["Y", "1e", 0.5, 0.5, 0], ["F", "2i", 0.0724, 0.9862, 0.2873], ["F", "2i", 0.1445, 0.6145, 0.0004], ["F", "2i", 0.1812, 0.2294, 0.814], ["F", "2i", 0.2234, 0.5234, 0.4263], ["F", "2i", 0.2986, 0.0649, 0.5147], ["F", "2i", 0.3633, 0.8211, 0.0409], ["F", "2i", 0.3734, 0.2035, 0.2293], ["F", "2i", 0.3848, 0.5773, 0.7049]], "relaxed_in": "r²SCAN", "before_relaxation": {"source": "a calculated one from the Alexandria database", "space_group": "C2/m", "cell": {"a": 14.369, "b": 4.06, "c": 5.767, "beta": 111.62}, "sites": [["Sr", "4i", 0.3299, 0, 0.3157], ["Y", "2a", 0, 0, 0], ["F", "4i", 0.0965, 0, 0.4134], ["F", "4i", 0.1525, 0, 0.9628], ["F", "4i", 0.2768, 0, 0.6847], ["F", "4i", 0.4818, 0, 0.1958]]}}, "values": {"formation_energy_eV_per_atom": -3.887, "energy_above_hull_meV_per_atom": 79, "cohesive_energy_eV_per_atom": 5.23, "band_gap_eV": 0.75, "gap_is_direct": false, "least_direct_gap_eV": 0.76, "density_g_per_cm3": 4.57, "volume_Å3_per_atom": 13.73, "magnetic_order": "antiferromagnetic", "kind_of_order_is_decided_in_this_method": false, "net_moment_μB_per_formula_unit": 0.0, "dimensions_of_bonding": 3, "is_polar": false, "nearest_neighbours_Å": {"F–F": 2.0, "Y–F": 2.21, "Sr–F": 2.44}, "neighbours": {"Sr1": "10 F (9 at 2.48 to 2.62 and 1 at 3.00 Å)", "Sr2": "10 F at 2.44 to 2.74 Å [2 more F at 3.38 to 3.44 Å]", "Y1": "8 F at 2.21 to 2.54 Å [distorted YF₈ cube]", "Y2": "8 F at 2.22 to 2.37 Å [YF₈ cube]", "F1": "1 Y at 2.22 Å and 3 Sr (1 at 2.62, 1 at 2.67 and 1 at 3.00 Å)", "F2": "2 Y at 2.29 and 2.54 Å and 2 Sr at 2.58 and 2.61 Å", "F3": "1 Y at 2.21 Å and 2 Sr at 2.48 Å", "F4": "4 Sr at 2.48 to 2.74 Å", "F5": "1 F at 2.00 Å and 3 Sr (1 at 2.50, 1 at 2.58 and 1 at 2.61 Å)", "F6": "2 Y at 2.26 and 2.38 Å and 1 Sr at 2.44 Å", "F7": "1 F at 2.00 Å, 1 Y at 2.37 Å and 2 Sr at 2.52 and 2.59 Å", "F8": "1 Y at 2.22 Å and 3 Sr (2 at 2.50 and 1 at 2.59 Å)"}, "shortest_distances_of_other_pairs_Å": {"Sr–Sr": 3.54, "Sr–Y": 3.88}, "lowest_mixture_of_other_formulas": [{"formula": "Sr4Y3F17", "space_group": "P1", "share_of_atoms": 0.727, "formation_energy_eV_per_atom": -4.388, "structure_is_by_analogy": true}, {"formula": "SrF2", "space_group": "Fm-3m", "share_of_atoms": 0.182, "formation_energy_eV_per_atom": -4.24, "structure_is_from": "the Materials Project"}, {"formula": "F2", "space_group": "C2/c", "share_of_atoms": 0.091, "formation_energy_eV_per_atom": -0.048, "structure_is_from": "the Materials Project"}], "energy_above_that_mixture_meV_per_atom": 79}, "notes_on_the_results": {"notes": ["As its structure relaxed, its spins took another pattern, or gathered on other atoms, than in any order that was first compared. In most such crystals with a gap, another of our runs found a state with parallel spins that lay nearly as low, or lower. So its lead over parallel spins may not measure their coupling, and the kind of order isn't decided.", "The crystal's relaxation began in space group C2/m with 11 atoms in the primitive cell, and didn't keep that symmetry.", "Through its 10 F, Sr1 shares faces with 3 Sr, edges with 4 Sr and 4 Y, and corners with 1 Sr and 1 Y. Through its 10 F, Sr2 shares faces with 4 Sr, edges with 2 Sr and 2 Y, and corners with 1 Sr and 3 Y. Through its 8 F, each Y shares edges with 6 Sr and 2 Y, and corners with 4 Sr.", "Against the structure on which the magnetic orders were first compared, the lowest one's relaxation strains the crystal by up to 4.1% and shifts atoms by up to 0.37 Å."]}, "run_times": {"relaxation_and_ground_state": ["The learned potential PET-MAD, first guess at the structure, which DFT may not use (11 atoms): 12 s on 4 vCPUs (AMD EPYC).", "r²SCAN single point, 3 runs (11 atoms): from 10 s (200 k-points, light settings) to 14 s (64 k-points, spin-polarised) on 4 vCPUs (AMD EPYC), summing to 36 s.", "r²SCAN single point, 22 runs (spin-polarised): from 7 s (11 atoms, 200 k-points, light settings) to 2.2 min (44 atoms, 144 k-points) on 16 vCPUs (AMD EPYC), summing to 7.4 min.", "r²SCAN relaxation, 4 runs (spin-polarised): from 9 s (11 atoms, 243 k-points, 2 steps) to 7.1 min (44 atoms, 144 k-points, 15 steps) on 16 vCPUs (AMD EPYC), summing to 8.1 min.", "r²SCAN single point with band energies, 2 runs (44 atoms, 144 k-points, spin-polarised): 2.1 min (bands at 62 k-points) and 3.7 min (bands at 128 k-points) on 16 vCPUs (AMD EPYC).", "Together these used 5.7 vCPU-hours."]}}